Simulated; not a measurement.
{"formula": "Rb2NaVCl6", "space_group": "Fm-3m", "property": "band gap", "method": {"name": "HSE06, without phonons or spin–orbit coupling", "program": "dft", "known_error": "In our tests on 44 magnetic insulators of 3d metals, HSE06 missed the measured gap, mostly an edge of absorption, by 0.7 eV on average, and was usually too wide."}, "notes": ["The least direct gap is taken within one spin.", "Excitations within a partly filled d shell can absorb light far below this gap.", "The remaining notes are on the crystal's structure and ground state.", "r²SCAN+U+rVV10 can choose the wrong magnetic order, or give one to a crystal that really has none."], "caution": "The crystal's structure or ground state is in some doubt; see the notes after the results.", "structure": {"cell": {"a": 10.108}, "sites": [["Rb", "8c", 0.25, 0.25, 0.25], ["Na", "4a", 0, 0, 0], ["V", "4b", 0.5, 0.5, 0.5], ["Cl", "24e", 0.2642, 0, 0]], "relaxed_in": "r²SCAN+U+rVV10 (U = 1 eV on V)", "starting_structure": "a calculated one from the Materials Project"}, "values": {"band_gap_eV": 2.9, "gap_type": "indirect", "valence_top_at": "X", "conduction_bottom_at": "Γ", "least_direct_gap_eV": 3.08, "least_direct_gap_at": "X", "sizes_of_the_largest_moments_within_atomic_spheres_μB": {"V": 1.75}}, "ground_state": {"method": "r²SCAN+U+rVV10", "program": "dft", "energy_above_hull_meV_per_atom": 0, "band_gap_eV": 1.45, "magnetic_order": "ferromagnetic", "kind_of_order_is_decided_in_this_method": false}, "notes_on_the_results": {"notes": ["Both edges belong to the majority spin.", "The remaining notes are on the crystal's structure and ground state.", "The magnetic order is undecided, since the lowest states are too close to rank with confidence. The spins lie 7.1 Å or more apart and hardly couple, so they would be paramagnetic at all but the lowest temperatures.", "The gap depends on the order: in r²SCAN+U+rVV10 and on the same k-points, another state, with opposed spins and no net moment, has a gap that is 0.14 eV wider."]}, "run_times": {"this_property": ["HSE06 single point with band energies (10 atoms, 3×3×3 k-mesh, bands at 3 k-points, spin-polarised): 13 s on 16 vCPUs (AMD EPYC)."]}}